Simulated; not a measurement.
{"formula": "NbS4", "space_group": "C2/c", "property": "point defect", "of": {"defect": "N on S's site", "site": ["S", "8f", 0.2265, 0.3099, 0.7564]}, "method": {"name": "HSE06 supercell at one k-point, with the atoms held where r²SCAN+rVV10 left them after a search in PBEsol, and corrected for its size", "program": "VASP 6.6.1, with our DFT code for the band gap and the permittivities, our DFT code for the search for higher spins, and pydefect 0.10.1 for the correction", "known_error": "Only two deep acceptors' levels were checked, which were 0.06 and 0.13 eV deeper than measured."}, "notes": ["Only the nearest neighbours are listed, so longer bonds may be left out."], "caution": "Some of these results are doubtful; see the notes after them.", "structure": {"cell": {"a": 13.261, "b": 10.491, "c": 7.012, "beta": 112.78}, "sites": [["Nb", "8f", 0.133, 0.2516, 0.3828], ["S", "8f", 0.0114, 0.1539, 0.019], ["S", "8f", 0.03, 0.3488, 0.0361], ["S", "8f", 0.2265, 0.3099, 0.7564], ["S", "8f", 0.2474, 0.4407, 0.5558]], "relaxed_in": "r²SCAN+rVV10", "starting_structure": "a guess, made by putting other elements into another crystal's structure, and relaxing or resizing it with learned potentials"}, "values": {"host_band_gap_eV": 1.61, "stable_charges": [1, 0, -1], "transition_levels": [{"charges": "+1/0", "above_valence_band_eV": null, "below_conduction_band_eV": null}, {"charges": "0/-1", "above_valence_band_eV": 0.99, "below_conduction_band_eV": 0.62}]}, "ground_state": {"method": "r²SCAN+rVV10", "program": "our DFT code", "energy_above_hull_meV_per_atom": 16, "magnetic_order": "none"}, "notes_on_the_results": {"notes": ["Charges from +1 to −1 were calculated, in a supercell of 60 atoms whose images lie 10.5 Å apart. There, at one mean-value k-point, away from Γ, VASP relaxed eleven defect structures with PBEsol, and then, with r²SCAN+rVV10, the best at each charge that the defect held. A relaxation stops, often at its first step in the second functional, once it is predicted to gain under 4 meV more in the first or 8 meV in the second, and that gain is counted. One that runs out of steps may have up to 50 meV left. The size correction (after Kumagai and Oba) uses a static permittivity of 5.1 to 11.8 by axis. Of three sites it is on the one that is lowest at a charge of −1, by 0.13 and 0.24 eV in PBEsol. Its other charges were started only there, and on another site its levels may differ. Of the four sites that S has, only three were calculated.", "VASP then ran HSE06 on three of the defect's structures and on the perfect cell, with the atoms held. Those are the states that were stable in r²SCAN or might become so, and the hybrid hasn't tested any other charge. The valence-band top is the perfect cell's highest level, moved by r²SCAN's step from its k-point to the true top, and the gap of 1.6 eV is HSE06's by our DFT code.", "As the Fermi level rises through the gap, the defect's charge goes from +1 to 0, then −1. (0/−1) lies 0.99 eV above the valence-band top and 0.62 eV below the conduction-band bottom.", "At a charge of −1, it has 1 S at 1.72 Å and 2 Nb at 2.15 Å, where S had 1 S at 2.06 Å and 2 Nb at 2.50 Å, and lies 0.4 Å off the site. At a charge of 0, with one unpaired electron and 69% of the atoms' spin on two Nb, it has 1 S at 1.72 Å and 2 Nb at 2.11 Å, where S had 1 S at 2.06 Å and 2 Nb at 2.50 Å, and lies 0.6 Å off the site. At a charge of +1, it has 1 S at 1.72 Å and 2 Nb at 2.05 Å, where S had 1 S at 2.06 Å and 2 Nb at 2.50 Å, and lies 0.7 Å off the site.", "Where a closed shell's last filled and first empty orbitals lay close in energy and were at least partly localised, our DFT code relaxed it in r²SCAN+rVV10 both without spin and as a triplet. For the charge of +1, where they lay 0.37 eV apart, the triplet puts a hole into the valence band, and so isn't counted as a state of the defect; its total energy is 0.41 eV higher than the closed shell's. Our DFT code then ran HSE06 on both spins, each held at its own structure in r²SCAN+rVV10. In HSE06 the triplet at +1 puts a carrier into a band. At the closed shell's structure instead, the triplet puts a carrier into a band. No state with opposed spins and no net moment was sought.", "At a charge of +1, HSE06 leaves a force of 0.7 eV/Å, net of any in the perfect cell, on an atom, so that state might gain up to some tenths of an eV by relaxing.", "With two or more holes, this defect may have a lower structure than the search found, since the atoms around it can then bond or move in more ways than were tried. So the values that this is likeliest to change aren't given, and the others are for the structures that were found.", "The remaining notes are on the crystal's structure and ground state.", "Learned potentials relaxed some other structures of this formula and put them higher, and DFT didn't calculate them, so one may still be lower.", "At its size, the gap in r²SCAN+rVV10 is typically 20 to 40% too narrow, by our tests, and can be under half the real one."]}, "run_times": {"this_property": ["Our DFT code, r²SCAN single point (20 atoms, 24 k-points): 9 s on 4 vCPUs (AMD EPYC).", "Our DFT code, r²SCAN single point (20 atoms, 96 k-points): 10 s on 16 vCPUs (AMD EPYC).", "Our DFT code, r²SCAN single point with band energies, 2 runs (20 atoms, 24 k-points): 12 s (bands at 68 k-points) and 13 s (bands at 54 k-points) on 16 vCPUs (AMD EPYC).", "Our DFT code, r²SCAN single point with band energies, 2 runs (20 atoms): 16 s (24 k-points, bands at 15 k-points) and 16 s (45 k-points, bands at 4 k-points) on 4 vCPUs (AMD EPYC).", "Our DFT code, HSE06 single point with band energies (20 atoms, 36 k-points, bands at 5 k-points): 2.7 min on 32 vCPUs (AMD EPYC).", "Our DFT code, r²SCAN DFPT Γ-point phonons, permittivity and Born charges with their ground state (20 atoms, 60 k-points, further k-points of its own for the field's response): 2.2 min on 16 vCPUs (AMD EPYC).", "pydefect, finite-size charge corrections, 15 runs: 2 to 4 s each on 4 vCPUs, summing to 39 s.", "Our DFT code, r²SCAN+rVV10 relaxation of a supercell's atoms, to compare its spins, 2 runs (60 atoms, 1 k-point, 3 steps): 70 s and 2.8 min (spin-polarised) on 4 vCPUs (Intel Xeon).", "Our DFT code, HSE06 single point of a supercell, to compare its spins, 3 runs (60 atoms, 1 k-point): from 6.0 min to 24 min (spin-polarised) on 4 vCPUs (Intel Xeon), summing to 45 min.", "Its runs, timed or not, include those on the perfect crystal, and the semilocal search for the defect's structures."]}}